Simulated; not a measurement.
{"formula": "Ti2CrPt", "space_group": "P4/mmm", "property": "surface energy and work function", "of": {"face": "(1 0 1)", "terminations": ["Ti, with Pt at 0.65 Å beneath it as cut", "Cr, with Ti at 0.73 Å beneath it as cut"]}, "method": {"name": "r²SCAN on a slab", "program": "dft", "known_error": "In our r²SCAN tests on four faces of Fe and Ni, work functions were 0.25 to 1.0 eV too low, and Fe's mean surface energy matched measurement; other magnets' are untested."}, "notes": ["The slab was started in the crystal's magnetic order, and no other was tried at the face.", "The surface stress is rough: in our test on one face of a metal, it went from 0.8 to 1.9 N/m with the mesh and the thickness.", "The moments are sizes, for each element's outermost atoms, however deep those lie. Each is within a sphere whose radius is about 0.4 of its atom's shortest bond, so a change in that bond at the face changes the value by that alone.", "The slab's two sides differ, so its energy and stress are their means, and any pair of numbers is in the order of the terminations.", "The slab is bare and stoichiometric. A learned potential (PET-OMat) chose its cut and starting positions, from which r²SCAN relaxed it, with its middle held. A reconstruction may have been missed, and no other thickness was tried.", "The values leave out spin–orbit coupling.", "The remaining notes are on the crystal's structure and ground state.", "r²SCAN puts the magnetic metals Cr, Fe and Co too low in energy beside many of their compounds, so one that has been made can seem unstable, most of all where that element is among its competing phases.", "r²SCAN can give a metal moments that are too large, or that the real one lacks, and can choose the wrong order."], "structure": {"cell": {"a": 3.102, "c": 6.115}, "sites": [["Ti", "2g", 0, 0, 0.2355], ["Cr", "1c", 0.5, 0.5, 0], ["Pt", "1d", 0.5, 0.5, 0.5]], "relaxed_in": "r²SCAN", "starting_structure": "a calculated one from the Alexandria database", "slab": {"atoms": 16, "thickness_A": 11.1, "surface_cell": {"a": 3.1, "b": 6.86, "gamma": 90.0}}}, "values": {"mean_surface_energy_J_per_m2": 2.16, "work_function_eV": [3.82, 3.73], "mean_tensile_surface_stress_averaged_over_directions_N_per_m": 1.4, "outer_atoms_move_out_from_slab_middle_A": [{"Ti": -0.15}, {"Cr": -0.01}], "moment_within_spheres_of_topmost_atoms_μB": [{"Ti": 0.81, "Cr": 1.43}, {"Ti": 0.49, "Cr": 3.51}], "their_moment_within_spheres_in_the_crystal_μB": [{"Ti": 0.35, "Cr": 1.22}, {"Ti": 0.35, "Cr": 1.22}]}, "ground_state": {"method": "r²SCAN", "program": "dft", "energy_above_hull_meV_per_atom": 71, "magnetic_order": "ferromagnetic"}, "notes_on_the_results": {"notes": ["The cut breaks 18.8 Ti–Cr (2.62 Å), 18.8 Ti–Pt (2.73 Å), 14.1 Ti–Ti (3.10 to 3.23 Å), 4.7 Cr–Pt (3.06 Å) and 4.7 Pt–Pt (3.10 Å) bonds per nm², for the two new faces together.", "Another cut of this face gives 2.15 J/m²."]}, "run_times": {"this_property": ["The learned potential PET-OMat, first guess at the structure, which DFT may not use (4 atoms): 8 s on 4 vCPUs (Intel Xeon).", "The learned potential PET-OMat, screening and relaxations of candidate slabs, 3 runs (at most 96 atoms): from 24 s (1 face) to 1.7 min (14 faces) on 16 vCPUs, summing to 2.6 min.", "r²SCAN relaxation in a fixed cell, 6 runs (spin-polarised, cell with vacuum): from 17 s (12 atoms, 144 k-points, 5 steps) to 1.7 min (32 atoms, 36 k-points, 6 steps) on 16 vCPUs (AMD EPYC), summing to 6.1 min.", "r²SCAN single point, 9 runs (spin-polarised): from 19 s (8 atoms, 1,890 k-points) to 97 s (32 atoms, 72 k-points, cell with vacuum) on 16 vCPUs, summing to 7.7 min.", "r²SCAN single point, 3 runs (4 atoms, spin-polarised): from 26 s (3,402 k-points) to 50 s (3,456 k-points) on 4 vCPUs, summing to 2.1 min.", "Together these used 4.5 vCPU-hours.", "These runs were for 6 cuts of its faces together."]}}